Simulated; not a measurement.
{"formula": "Ac2BiIrO8", "space_group": "P-1", "property": "phonon spectrum", "method": {"name": "harmonic phonons by finite displacements in r²SCAN", "program": "The DFT code for the forces and phonopy 4.13 for the interpolation, with our own scripts for the force constants and sums", "known_error": "In our tests of r²SCAN on magnetic insulators, mostly with a U, the highest optical frequency at Γ, without any longitudinal shift, was typically 1% from the measured one and at worst 35% (17 crystals), and the entropy, which lacks the spins' part, up to 22% too low (4)."}, "notes": ["The force constants are from frozen waves at 8 distinct wavevectors, on a superlattice that is at least 10 Å across.", "The LO–TO splitting is from Born charges and ε∞ found by perturbation theory with PBEsol+U, on the crystal as relaxed in PBEsol+U, with a U of 2.5 eV on Ir, so the longitudinal modes and the highest frequency are less sure than the rest.", "The sums over the modes are given whether or not the crystal survives to each temperature, and leave out anharmonicity, thermal expansion and the spins' part.", "An instability between the calculated wavevectors could be missed, as could a weak one to a uniform strain.", "The Debye temperature is that of a Debye spectrum with the same mean frequency, and can lie far from the usual one, which rests on the sound waves.", "The dispersion's lines are in the reciprocal axes of the conventional cell, and run from Γ up to the wave that doubles the primitive cell. A point with * is interpolated, which is least sure for the lowest branches, and can make a real mode imaginary. At ζ = 0 the longitudinal modes have their shift for that direction.", "Wavevectors q are in the reciprocal axes of the conventional cell.", "The vibrations are calculated without spin–orbit coupling, which can shift them with such heavy atoms.", "The remaining notes are on the crystal's structure and ground state.", "The magnetic orders were compared without spin–orbit coupling, which is strong on Ir, and can change which is lowest.", "r²SCAN can choose the wrong magnetic order, or give one to a crystal that really has none."], "caution": "The crystal's structure or ground state is in some doubt; see the notes after the results.", "values": {"has_imaginary_modes": false, "highest_frequency_cm-1": 683, "optical_frequencies_at_gamma_cm-1": [86, 92, 110, 110, 113, 124, 136, 149, 156, 199, 206, 216, 240, 283, 298, 327, 328, 354, 364, 388, 395, 413, 451, 481, 489, 531, 531, 542, 546, 555, 562, 570, 676], "frequencies_at_zone_boundary_cm-1": {"q = (1/2, 1/2, 0)": [31, 57, 69, 79, 81, 101, 101, 119, 122, 132, 155, 155, 206, 210, 211, 242, 295, 303, 321, 330, 357, 374, 382, 407, 412, 444, 490, 492, 524, 548, 550, 554, 564, 574, 610, 679], "q = (1/2, 1/2, 1/2)": [46, 57, 59, 85, 89, 109, 111, 119, 128, 140, 162, 173, 173, 184, 251, 253, 292, 317, 329, 334, 365, 367, 376, 389, 400, 462, 483, 496, 521, 533, 546, 552, 559, 567, 602, 662], "q = (0, 1/2, 0)": [48, 57, 71, 83, 90, 93, 104, 117, 122, 127, 155, 161, 206, 210, 211, 240, 293, 302, 323, 327, 347, 367, 384, 400, 426, 448, 481, 488, 537, 539, 556, 557, 564, 569, 664, 681], "q = (0, 0, 1/2)": [50, 65, 67, 76, 85, 98, 112, 119, 134, 142, 165, 170, 177, 195, 216, 251, 280, 307, 326, 343, 374, 374, 391, 395, 414, 466, 500, 518, 527, 529, 535, 545, 556, 561, 587, 665], "q = (1/2, 0, 0)": [55, 55, 57, 72, 73, 94, 115, 115, 117, 131, 162, 174, 198, 208, 221, 239, 296, 305, 316, 321, 366, 367, 380, 390, 438, 456, 480, 485, 507, 546, 548, 559, 564, 571, 652, 666], "q = (1/2, 0, 1/2)": [56, 64, 70, 74, 91, 96, 110, 124, 131, 150, 160, 166, 177, 201, 226, 247, 283, 311, 336, 339, 350, 358, 375, 402, 416, 462, 490, 493, 496, 523, 545, 554, 564, 591, 623, 651], "q = (0, 1/2, 1/2)": [56, 57, 76, 78, 95, 107, 108, 119, 127, 147, 163, 164, 177, 192, 232, 244, 286, 301, 318, 339, 344, 356, 380, 407, 414, 456, 478, 492, 517, 530, 532, 558, 562, 597, 638, 653]}, "dispersion_cm-1": {"(ζ, 0, 0)": {"ζ = 0": [0, 0, 0, 86, 92, 110, 111, 124, 131, 145, 149, 157, 205, 207, 216, 240, 292, 301, 328, 329, 354, 372, 388, 411, 413, 457, 483, 489, 531, 531, 543, 555, 558, 570, 627, 676], "ζ = 1/4*": [33, 37, 55, 80, 86, 92, 107, 115, 129, 140, 156, 165, 204, 207, 218, 240, 296, 299, 324, 324, 358, 375, 380, 396, 430, 458, 478, 488, 513, 542, 547, 556, 564, 567, 638, 673], "ζ = 1/2": [55, 55, 57, 72, 73, 94, 115, 115, 117, 131, 162, 174, 198, 208, 221, 239, 296, 305, 316, 321, 366, 367, 380, 390, 438, 456, 480, 485, 507, 546, 548, 559, 564, 571, 652, 666]}, "(0, ζ, 0)": {"ζ = 0": [0, 0, 0, 86, 92, 110, 110, 114, 124, 149, 149, 172, 199, 206, 216, 240, 284, 298, 328, 328, 354, 381, 388, 396, 413, 463, 481, 489, 531, 532, 543, 555, 562, 570, 661, 676], "ζ = 1/4*": [31, 35, 65, 81, 86, 101, 107, 110, 119, 149, 156, 161, 203, 206, 215, 240, 288, 300, 326, 328, 351, 375, 382, 400, 420, 454, 480, 490, 532, 538, 551, 558, 561, 568, 663, 679], "ζ = 1/2": [48, 57, 71, 83, 90, 93, 104, 117, 122, 127, 155, 161, 206, 210, 211, 240, 293, 302, 323, 327, 347, 367, 384, 400, 426, 448, 481, 488, 537, 539, 556, 557, 564, 569, 664, 681]}, "(0, 0, ζ)": {"ζ = 0": [0, 0, 0, 87, 92, 110, 110, 114, 124, 137, 149, 156, 200, 216, 228, 240, 286, 303, 328, 354, 362, 365, 388, 413, 413, 451, 489, 510, 531, 536, 546, 549, 555, 563, 570, 676], "ζ = 1/4*": [31, 35, 59, 84, 95, 100, 111, 117, 126, 134, 148, 165, 200, 206, 218, 245, 283, 308, 322, 350, 367, 371, 388, 403, 415, 459, 493, 514, 526, 536, 539, 546, 557, 561, 582, 671], "ζ = 1/2": [50, 65, 67, 76, 85, 98, 112, 119, 134, 142, 165, 170, 177, 195, 216, 251, 280, 307, 326, 343, 374, 374, 391, 395, 414, 466, 500, 518, 527, 529, 535, 545, 556, 561, 587, 665]}}, "density_of_states": {"bin_width_cm-1": 40, "percent_of_modes": [1, 9, 12, 9, 5, 6, 3, 6, 7, 8, 4, 4, 6, 10, 6, 2, 3, 0]}, "mean_frequency_cm-1": 314, "mean_frequency_by_element_cm-1": {"Bi": 148, "Ac": 101, "Ir": 199, "O": 402}, "debye_temperature_of_the_mean_frequency_K": 602, "widest_gap_cm-1": 27, "branch_groups": [{"branches": 16, "range_cm-1": [0, 253], "kinetic_energy_percent": {"Ac": 37, "O": 31, "Bi": 18, "Ir": 14}}, {"branches": 20, "range_cm-1": [280, 683], "kinetic_energy_percent": {"O": 95}}], "zero_point_energy_meV_per_atom": 58.4, "vibrational_free_energy_meV_per_atom": {"50 K": 58, "100 K": 55, "200 K": 43, "298 K": 23, "600 K": -77, "1000 K": -265}, "vibrational_entropy_J_per_K_mol_atoms": {"50 K": 2.6, "100 K": 7.3, "200 K": 16.2, "298 K": 23.5, "600 K": 38.9, "1000 K": 51.1}, "isochoric_heat_capacity_J_per_K_mol_atoms": {"50 K": 4.6, "100 K": 9.4, "200 K": 16.4, "298 K": 20.0, "600 K": 23.5, "1000 K": 24.4}, "isochoric_specific_heat_at_298_K_J_per_g_K": 0.244, "mean_on_site_force_constant_N_per_m": {"Bi": 392, "Ac": 174, "Ir": 712, "O": 174}, "rms_displacement_along_one_axis_at_298_K_Å": {"Bi": 0.07, "Ac": 0.078, "Ir": 0.065, "O": 0.095}, "rms_displacement_along_one_axis_at_0_K_Å": {"Bi": 0.028, "Ac": 0.03, "Ir": 0.027, "O": 0.058}, "rms_displacement_by_axis_at_298_K_Å": {"Bi": {"a": 0.081, "b": 0.074, "c": 0.058}, "Ac": {"a": 0.088, "b": 0.073, "c": 0.076}, "Ir": {"a": 0.071, "b": 0.066, "c": 0.056}, "O": {"a": 0.106, "b": 0.097, "c": 0.085}}}, "structure": {"cell": {"a": 5.391, "b": 6.284, "c": 6.442, "alpha": 75.87, "beta": 75.69, "gamma": 70.29}, "sites": [["Bi", "1a", 0, 0, 0], ["Ac", "2i", 0.3831, 0.3525, 0.3096], ["Ir", "1b", 0, 0, 0.5], ["O", "2i", 0.2141, 0.0669, 0.2082], ["O", "2i", 0.2016, 0.6811, 0.5297], ["O", "2i", 0.2298, 0.06, 0.6647], ["O", "2i", 0.2557, 0.6692, 0.0175]], "relaxed_in": "r²SCAN", "starting_structure": "a calculated one from the Alexandria database"}, "ground_state": {"method": "r²SCAN", "program": "dft", "energy_above_hull_meV_per_atom": 8, "magnetic_order": "antiferromagnetic"}, "notes_on_the_results": {"notes": ["The optical frequencies at Γ are without the shift of the longitudinal modes, which takes none above the highest.", "The zone's boundary is listed only where a wave doubles the cell. The softest mode there has 49% of its kinetic energy on Ac, 20% on Ir, 19% on Bi and 12% on O.", "The forces are those of its calculated antiferromagnetic order at 0 K.", "The remaining notes are on the crystal's structure and ground state.", "Without a U, the gap in r²SCAN of a compound with moments on an open d shell can be several times too narrow."]}, "run_times": {"this_property": ["r²SCAN single point, 178 runs (spin-polarised): from 51 s (24 atoms, 144 k-points) to 12 min (48 atoms, 72 k-points) on 16 vCPUs, summing to 13 h.", "PBEsol+U single point, 4 runs (24 atoms, spin-polarised): from 14 s (36 k-points) to 2.5 min (120 k-points) on 16 vCPUs, summing to 3.9 min.", "PBEsol+U single point, 2 runs (24 atoms, 12 k-points, spin-polarised, light settings): 31 s each on 4 vCPUs (Intel Xeon).", "PBEsol+U search for the lowest filling of the orbitals, 2 runs (24 atoms, 8 k-points, spin-polarised, light settings): 12 to 25 s each on 4 vCPUs (Intel Xeon).", "PBEsol+U relaxation (24 atoms, 60 k-points, spin-polarised, 7 steps): 94 s on 16 vCPUs (AMD EPYC).", "PBEsol+U single point with band energies, 2 runs (24 atoms, 120 k-points, spin-polarised): 59 s (bands at 46 k-points) and 95 s (bands at 194 k-points) on 16 vCPUs (AMD EPYC).", "PBEsol+U DFPT permittivity and Born charges with their ground state (24 atoms, 75 k-points, 384-point k-mesh for the field's response in a reduced basis, spin-polarised): 13 min on 32 vCPUs (Intel Xeon).", "phonopy, phonon spectrum and thermal properties from given force constants (12 atoms): 5 s on 4 vCPUs (AMD EPYC).", "phonopy, phonon density of states from given force constants (12 atoms): 3 s on 4 vCPUs (AMD EPYC).", "phonopy, phonon dispersion from given force constants (12 atoms): 1 s on 4 vCPUs (AMD EPYC).", "Together these used 225 vCPU-hours."]}}